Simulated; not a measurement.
{"formula": "BaCaNi3", "space_group": "P3m1", "property": "electric field gradients and quadrupole couplings", "method": {"name": "r²SCAN+rVV10", "program": "our DFT code", "known_error": "In our tests on 74 crystals, none a known magnet or with a U, 83 quadrupole couplings lay typically 10% from the measured ones, but small ones can be far off, and in four salts with nearly degenerate d orbitals Fe's Mössbauer splittings were mostly 1.6 to 3 times too large."}, "notes": ["The gradients are for atoms at rest. Vzz is the tensor's principal value of largest size. A coupling is the size of eQVzz/h, for the isotope's tabulated quadrupole moment Q (Stone, IAEA, INDC(NDS)-0833, 2021). A site's number counts its element's sites in the structure's order.", "The gradients are those of the magnetic state, whose order, uneven filling of the orbitals or slight distortion can give a site a gradient or an asymmetry that the structure's symmetry forbids. Where it makes a site's atoms differ, the largest is given. An NQR line leaves out the hyperfine field of that order, which would split it."], "caution": "Some of these results are doubtful; see the notes after them.", "structure": {"cell": {"a": 4.056, "c": 8.593}, "sites": [["Ba", "1a", 0, 0, 0], ["Ca", "1b", "1/3", "2/3", 0.4506], ["Ni", "1a", 0, 0, 0.6734], ["Ni", "1b", "1/3", "2/3", 0.7528], ["Ni", "1c", "2/3", "1/3", 0.7037]], "relaxed_in": "r²SCAN+rVV10", "starting_structure": "a calculated one from the Open Quantum Materials Database"}, "values": {"sites": {"Ba": {"Vzz_1e21_V_per_m2": -14.1, "asymmetry": 0.0, "Vzz_axis": "along c (towards a neighbouring Ni)", "isotope": "137Ba", "quadrupole_coupling_size_MHz": 80.3, "highest_NQR_line_MHz": 40.1}, "Ca": {"Vzz_1e21_V_per_m2": -1.55, "asymmetry": 0.0, "isotope": "43Ca", "quadrupole_coupling_size_MHz": 1.53, "highest_NQR_line_MHz": 0.329}, "Ni1": {"Vzz_1e21_V_per_m2": 1.79, "asymmetry": 0.0, "isotope": "61Ni", "quadrupole_coupling_size_MHz": 7.02, "highest_NQR_line_MHz": 3.51}, "Ni2": {"Vzz_1e21_V_per_m2": 3.97, "asymmetry": 0.0, "isotope": "61Ni", "quadrupole_coupling_size_MHz": 15.5, "highest_NQR_line_MHz": 7.77}, "Ni3": {"Vzz_1e21_V_per_m2": -1.25, "asymmetry": 0.0, "isotope": "61Ni", "quadrupole_coupling_size_MHz": 4.91, "highest_NQR_line_MHz": 2.46}}}, "ground_state": {"method": "r²SCAN+rVV10", "program": "our DFT code", "energy_above_hull_meV_per_atom": 62, "magnetic_order": "ferromagnetic", "kind_of_order_is_decided_in_this_method": false}, "notes_on_the_results": {"notes": ["The gradient at Ni1, Ni2 and Ni3 is less sure than the known error says. In our repeats of gradients over 0.3 × 10²¹ V/m² that passed our other checks, our DFT code's and VASP's sizes differed by over a quarter at 17 of 48 sites of Ni and 12 of 44 of Ir, against 4% of all others.", "At Ca, Ni1, Ni2 and Ni3, a coarser mesh of k-points may change the gradient by up to a quarter, or by 0.04 × 10²¹ V/m² where it is small.", "The remaining notes are on the crystal's structure and ground state.", "The magnetic order is undecided, since the lowest states are too close to rank with confidence. DFT often gives a metal weak moments that the real one lacks, so this one's may not be real."]}, "run_times": {"this_property": ["Our DFT code, r²SCAN+rVV10 single point with electric field gradients, 2 runs (5 atoms, spin-polarised): 62 s (1,944 k-points) and 1.9 min (4,000 k-points) on 16 vCPUs (AMD EPYC)."]}}